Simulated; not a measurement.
{"formula": "BeBr2·H2O", "space_group": "Cmc2_1", "property": "effective masses", "method": {"name": "r²SCAN+rVV10 without spin–orbit coupling or phonons, as the bare bands' conductivity masses, averaged over each edge's carriers at 300 K", "program": "The DFT code and BoltzTraP2 26.3.1", "known_error": "In our tests against HSE06 with spin–orbit coupling, r²SCAN's mean masses were 8% off for the electrons of 12 semiconductors and 13% off for the holes of nine, which were mostly too light."}, "notes": ["A carrier's mass is the harmonic mean over directions.", "The distance to the next band is the least at one k-point, among the states within 0.1 eV of the edge.", "Coordinates of k are in the reciprocal axes of the conventional cell.", "The remaining notes are on the crystal's structure and ground state.", "The gap in r²SCAN+rVV10 is typically 20 to 30% too narrow, by our tests."], "values": {"electron_mass_mₑ": 0.4, "electron_masses_by_direction_mₑ": {"along c": 0.31, "along b": 0.39, "along a": 0.57}, "electron_density_of_states_mass_mₑ": 0.4, "effective_density_of_conduction_states_at_300_K_per_cm3": 6.4e+18, "conduction_bottom_at": "Γ", "distance_to_the_next_conduction_band_eV": 0.69, "hole_mass_mₑ": 1.5, "hole_masses_by_direction_mₑ": {"along b": 1.1, "along a": 1.6, "along c": 2.3}, "hole_density_of_states_mass_mₑ": 1.5, "effective_density_of_valence_states_at_300_K_per_cm3": 4.7e+19, "valence_top_at": "zone-boundary point k = (1, 0, 0)", "distance_to_the_next_valence_band_eV": 0.37}, "structure": {"cell": {"a": 13.322, "b": 6.536, "c": 4.677}, "sites": [["Be", "4a", 0, 0.1444, 0], ["O", "4a", 0, 0.1168, 0.3621], ["H", "8b", 0.0597, 0.184, 0.4619], ["Br", "8b", 0.1364, 0.2644, 0.8457]], "relaxed_in": "r²SCAN+rVV10", "starting_structure": "a calculated one from the Alexandria database"}, "ground_state": {"method": "r²SCAN+rVV10", "program": "dft", "energy_above_hull_meV_per_atom": 59, "magnetic_order": "none"}, "run_times": {"this_property": ["r²SCAN+rVV10 single point with band energies, 6 runs (12 atoms, 48 k-points): from 6 s (bands at 56 k-points) to 16 s (bands at 320 k-points) on 16 vCPUs, summing to 57 s.", "BoltzTraP2, band interpolation and Boltzmann transport (12 atoms, 3 bands, 416 irreducible k-points): 12 s on 4 vCPUs (AMD EPYC).", "Together these used 16 vCPU-minutes."]}}